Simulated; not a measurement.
{"series": "The ions of TiCl₂₋ₙ(OEt)ₙ, in the gas", "what_changes": "the number of Cl ligands that OEt replaces, n", "about": "These values are gathered from the members' own records, and the series may have further members that aren't given here. A pair of members is compared in the methods that have both. The methods disagree on it if two put it in opposite orders, each by more than any stated margin, and it's otherwise too close to tell if one is within that margin. Signs are counted likewise. A percentage is null where the mean size is within the margin. Agreement between methods doesn't show that they're right.", "quantities": [{"quantity": "the vertical ionisation energy, in eV", "methods_and_checks": ["Single points in PySCF, in a triple-zeta basis with diffuse functions (quadruple zeta for CCSD(T)), on ωB97X-D3(BJ) structures, with a shared spin–orbit shift and, unless the value is vertical, zero-point energy. A member may never have been made. The check that follows covers only the members that are marked as within it. On 24 measured vertical ionisation energies of transition metals' compounds (d⁰ and d¹⁰ halides and oxides, metallocenes and two carbonyls), ωB97M-V is off by a mean of 0.22 eV (2.3%), which passes the limit of 5% that was set beforehand, as do its trends."], "members": [{"member": "TiCl(OEt)", "ωB97M-V": 7.34, "PBE0-D3(BJ)": 7.32, "r²SCAN-D4": 7.27, "B2GP-PLYP-D3(BJ)": 7.29, "CCSD(T)": 7.35}, {"member": "Ti(OEt)2", "ωB97M-V": 6.44, "PBE0-D3(BJ)": 6.46, "r²SCAN-D4": 6.45, "B2GP-PLYP-D3(BJ)": 6.41, "CCSD(T)": 6.49}], "agreement": {"margin": 0.05, "all methods": {"on_each_member's_sign": {"agree": 2, "disagree": 0}, "on_each_pair's_order": {"agree": 1, "disagree": 0}}, "PBE0-D3(BJ) against ωB97M-V": {"on_each_member's_sign": {"agree": 2, "disagree": 0}, "on_each_pair's_order": {"agree": 1, "disagree": 0}, "mean_difference": 0.0, "mean_absolute_difference_as_percent_of_the_mean_size": 0.3, "mean_absolute_difference_in_changes_between_members_as_percent_of_their_mean_size": 4.4}, "r²SCAN-D4 against ωB97M-V": {"on_each_member's_sign": {"agree": 2, "disagree": 0}, "on_each_pair's_order": {"agree": 1, "disagree": 0}, "mean_difference": -0.03, "mean_absolute_difference_as_percent_of_the_mean_size": 0.6, "mean_absolute_difference_in_changes_between_members_as_percent_of_their_mean_size": 8.9}, "B2GP-PLYP-D3(BJ) against ωB97M-V": {"on_each_member's_sign": {"agree": 2, "disagree": 0}, "on_each_pair's_order": {"agree": 1, "disagree": 0}, "mean_difference": -0.04, "mean_absolute_difference_as_percent_of_the_mean_size": 0.6, "mean_absolute_difference_in_changes_between_members_as_percent_of_their_mean_size": 2.2}, "CCSD(T) against ωB97M-V": {"on_each_member's_sign": {"agree": 2, "disagree": 0}, "on_each_pair's_order": {"agree": 1, "disagree": 0}, "mean_difference": 0.03, "mean_absolute_difference_as_percent_of_the_mean_size": 0.4, "mean_absolute_difference_in_changes_between_members_as_percent_of_their_mean_size": 4.4}}}, {"quantity": "the adiabatic ionisation energy, in eV", "methods_and_checks": ["Single points in PySCF, in a triple-zeta basis with diffuse functions (quadruple zeta for CCSD(T)), on ωB97X-D3(BJ) structures, with a shared spin–orbit shift and, unless the value is vertical, zero-point energy. A member may never have been made. Each ion has the lowest form that any start reached. Other isomers weren't searched for, and may lie lower. The check that follows covers only the members that are marked as within it. On 23 measured adiabatic ionisation energies of transition metals' compounds (small oxides, carbonyls, Cp compounds and three monofluorides), ωB97M-V is off by a mean of 0.22 eV (2.9%), which passes the limit of 5% that was set beforehand, as do its trends."], "members": [{"member": "TiCl(OEt)", "ωB97M-V": 7.05, "PBE0-D3(BJ)": 7.03, "r²SCAN-D4": 6.95, "B2GP-PLYP-D3(BJ)": 7.02, "CCSD(T)": 7.08}, {"member": "Ti(OEt)2", "ωB97M-V": 6.23, "PBE0-D3(BJ)": 6.23, "r²SCAN-D4": 6.16, "B2GP-PLYP-D3(BJ)": 6.21, "CCSD(T)": 6.24}], "agreement": {"margin": 0.05, "all methods": {"on_each_member's_sign": {"agree": 2, "disagree": 0}, "on_each_pair's_order": {"agree": 1, "disagree": 0}}, "PBE0-D3(BJ) against ωB97M-V": {"on_each_member's_sign": {"agree": 2, "disagree": 0}, "on_each_pair's_order": {"agree": 1, "disagree": 0}, "mean_difference": -0.01, "mean_absolute_difference_as_percent_of_the_mean_size": 0.2, "mean_absolute_difference_in_changes_between_members_as_percent_of_their_mean_size": 2.4}, "r²SCAN-D4 against ωB97M-V": {"on_each_member's_sign": {"agree": 2, "disagree": 0}, "on_each_pair's_order": {"agree": 1, "disagree": 0}, "mean_difference": -0.085, "mean_absolute_difference_as_percent_of_the_mean_size": 1.3, "mean_absolute_difference_in_changes_between_members_as_percent_of_their_mean_size": 3.7}, "B2GP-PLYP-D3(BJ) against ωB97M-V": {"on_each_member's_sign": {"agree": 2, "disagree": 0}, "on_each_pair's_order": {"agree": 1, "disagree": 0}, "mean_difference": -0.025, "mean_absolute_difference_as_percent_of_the_mean_size": 0.4, "mean_absolute_difference_in_changes_between_members_as_percent_of_their_mean_size": 1.2}, "CCSD(T) against ωB97M-V": {"on_each_member's_sign": {"agree": 2, "disagree": 0}, "on_each_pair's_order": {"agree": 1, "disagree": 0}, "mean_difference": 0.02, "mean_absolute_difference_as_percent_of_the_mean_size": 0.3, "mean_absolute_difference_in_changes_between_members_as_percent_of_their_mean_size": 2.4}}}, {"quantity": "the adiabatic electron affinity, in eV", "methods_and_checks": ["Single points in PySCF, in a triple-zeta basis with diffuse functions (quadruple zeta for CCSD(T)), on ωB97X-D3(BJ) structures, with a shared spin–orbit shift and, unless the value is vertical, zero-point energy. A member may never have been made. Each ion has the lowest form that any start reached. Other isomers weren't searched for, and may lie lower. The check that follows covers only the members that are marked as within it. On 36 measured adiabatic electron affinities of transition metals' compounds (mostly oxides and carbonyls, with only two halides), ωB97M-V is off by a mean of 0.20 eV (9.8%), which passes the limit of 12% that was set beforehand, as do its trends."], "members": [{"member": "TiCl(OEt)", "note": "In the reference determinant of B2GP-PLYP-D3(BJ), TiCl(OEt)⁻ is a mixture of spins (⟨S²⟩ is 0.98, against 0.75 for a pure doublet), which makes B2GP-PLYP-D3(BJ) less sure.", "ωB97M-V": 0.96, "PBE0-D3(BJ)": 0.71, "r²SCAN-D4": 0.7, "B2GP-PLYP-D3(BJ)": 0.75, "CCSD(T)": 0.93}, {"member": "Ti(OEt)2", "note": "In the reference determinant of B2GP-PLYP-D3(BJ), Ti(OEt)2⁻ is a mixture of spins (⟨S²⟩ is 1.05, against 0.75 for a pure doublet), which makes B2GP-PLYP-D3(BJ) less sure.", "ωB97M-V": 0.61, "PBE0-D3(BJ)": 0.39, "r²SCAN-D4": 0.35, "B2GP-PLYP-D3(BJ)": 0.41, "CCSD(T)": 0.59}], "agreement": {"margin": 0.05, "all methods": {"on_each_member's_sign": {"agree": 2, "disagree": 0}, "on_each_pair's_order": {"agree": 1, "disagree": 0}}, "PBE0-D3(BJ) against ωB97M-V": {"on_each_member's_sign": {"agree": 2, "disagree": 0}, "on_each_pair's_order": {"agree": 1, "disagree": 0}, "mean_difference": -0.235, "mean_absolute_difference_as_percent_of_the_mean_size": 29.9, "mean_absolute_difference_in_changes_between_members_as_percent_of_their_mean_size": 8.6}, "r²SCAN-D4 against ωB97M-V": {"on_each_member's_sign": {"agree": 2, "disagree": 0}, "on_each_pair's_order": {"agree": 1, "disagree": 0}, "mean_difference": -0.26, "mean_absolute_difference_as_percent_of_the_mean_size": 33.1, "mean_absolute_difference_in_changes_between_members_as_percent_of_their_mean_size": 0.0}, "B2GP-PLYP-D3(BJ) against ωB97M-V": {"on_each_member's_sign": {"agree": 2, "disagree": 0}, "on_each_pair's_order": {"agree": 1, "disagree": 0}, "mean_difference": -0.205, "mean_absolute_difference_as_percent_of_the_mean_size": 26.1, "mean_absolute_difference_in_changes_between_members_as_percent_of_their_mean_size": 2.9}, "CCSD(T) against ωB97M-V": {"on_each_member's_sign": {"agree": 2, "disagree": 0}, "on_each_pair's_order": {"agree": 1, "disagree": 0}, "mean_difference": -0.025, "mean_absolute_difference_as_percent_of_the_mean_size": 3.2, "mean_absolute_difference_in_changes_between_members_as_percent_of_their_mean_size": 2.9}}}, {"quantity": "the peak of the total cross section for ionisation by electrons, in Å²", "methods_and_checks": ["The binary-encounter-Bethe (BEB) model, on PySCF's Hartree–Fock orbitals with its threshold moved to DFT's ionisation energy, or on G₀W₀'s levels from ωB97X-D3(BJ). Both have core potentials beyond Ne. On 1 measured peak cross section of a transition metal's compound, BEB on Hartree–Fock's levels is off by 0.30 Å² (2.0%), but that is too few to judge."], "members": [{"member": "TiCl(OEt)", "BEB on Hartree–Fock's levels": 13.5, "BEB on G₀W₀'s levels": 15.3}, {"member": "Ti(OEt)2", "BEB on Hartree–Fock's levels": 17.5, "BEB on G₀W₀'s levels": 20.2}], "agreement": {"BEB on G₀W₀'s levels against BEB on Hartree–Fock's levels": {"on_each_member's_sign": {"agree": 2, "disagree": 0}, "on_each_pair's_order": {"agree": 1, "disagree": 0}, "mean_difference": 2.25, "mean_absolute_difference_as_percent_of_the_mean_size": 14.5, "mean_absolute_difference_in_changes_between_members_as_percent_of_their_mean_size": 22.5}}}, {"quantity": "the mean static electronic polarisability, in Å³", "methods_and_checks": ["ωB97M-V without its VV10 term, in PySCF, with all electrons in x2c-TZVPPall and diffuse functions. The polarisability is the electronic part alone, from the dipole in small static fields. The check that follows covers only the members that are marked as within it. On 16 measured polarisabilities (of hydrides, halides, three metallocenes and OsO4), ωB97M-V is off by a mean of 0.31 Å³ (3.6%), which passes the limit of 6% that was set beforehand, as do its trends."], "members": [{"member": "TiCl(OEt)", "ωB97M-V": 13.0}, {"member": "Ti(OEt)2", "ωB97M-V": 16.8}]}]}